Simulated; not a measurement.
{"formula": "La2NSe", "space_group": "R-3m", "property": "relaxed structure and formation energy", "method": {"name": "r²SCAN", "program": "dft", "known_error": "On compounds other than oxides and halides in our tests, it missed measured formation enthalpies by 0.06 eV per atom and volumes by 1.6% on average. Its competing phases and elements may have used any of our builds. Put on one zero, their energies agreed within 0.13 meV per atom in nine of ten, but about one magnetic run in fifty ended in another state."}, "notes": ["A learned potential took the relaxation's first steps, and DFT finished it. No distortion of lower symmetry was looked for, except any that an order of spins or orbitals brings, so the crystal may be unstable against one.", "The hull is built from a list of measured and predicted phases of these elements, in the same method. Most of those were relaxed by a learned potential and then loosely by DFT, which in a few left the potential's cell as it was.", "The states at the Fermi level are averaged over about 0.1 eV.", "The formation energy is relative to double hcp La, N₂ molecules and trigonal Se.", "Our list of phases has no other structure of this formula, so none was compared."], "structure": {"cell": {"a": 3.929, "c": 20.699}, "sites": [["La", "6c", 0, 0, 0.2655], ["N", "3a", 0, 0, 0], ["Se", "3b", 0, 0, 0.5]], "relaxed_in": "r²SCAN", "before_relaxation": {"source": "a calculated one from the Alexandria database", "space_group": "R-3m", "cell": {"a": 3.922, "c": 20.779}, "sites": [["La", "6c", 0, 0, 0.2655], ["N", "3a", 0, 0, 0], ["Se", "3b", 0, 0, 0.5]]}}, "values": {"formation_energy_eV_per_atom": -1.881, "energy_above_hull_meV_per_atom": 16, "cohesive_energy_eV_per_atom": 5.68, "band_gap_eV": 0.0, "states_at_fermi_level_per_eV_per_atom": 0.45, "unenhanced_sommerfeld_coefficient_mJ_per_K2_per_mol_of_atoms": 1.06, "density_g_per_cm3": 6.67, "volume_Å3_per_atom": 23.06, "magnetic_order": "none", "dimensions_of_bonding": 3, "is_polar": false, "nearest_neighbours_Å": {"La–N": 2.67, "La–Se": 3.06}, "neighbours": {"La": "3 N at 2.67 Å, 3 Se at 3.06 Å and 9 La (3 at 3.61 and 6 at 3.93 Å) [LaN₃Se₃ octahedron, angles 80 to 95°]", "N": "6 La at 2.67 Å", "Se": "6 La at 3.06 Å"}, "lowest_mixture_of_other_formulas": [{"formula": "La3N2Se", "space_group": "P-3m1", "share_of_atoms": 0.75, "formation_energy_eV_per_atom": -1.777, "structure_is_from": "OQMD"}, {"formula": "LaSe", "space_group": "Fm-3m", "share_of_atoms": 0.25, "formation_energy_eV_per_atom": -2.256, "structure_is_from": "the Materials Project"}], "energy_above_that_mixture_meV_per_atom": 16}, "notes_on_the_results": {"notes": ["Through its 3 N and 3 Se, La shares edges with 12 La, and corners with 6 La (La–N/Se–La 180°).", "The relaxed crystal is itself among the listed phases, one from Alexandria.", "No lower state came from starting with parallel spins. The first, coarse run had moments, which died in the relaxation."]}, "run_times": {"relaxation_and_ground_state": ["The learned potential PET-MAD, first guess at the structure, which DFT may not use (4 atoms): 14 s on 4 vCPUs (AMD EPYC).", "r²SCAN single point, 4 runs (4 atoms): from 6 s (392 k-points, light settings) to 10 s (392 k-points, spin-polarised, light settings) on 4 vCPUs (AMD EPYC), summing to 32 s.", "r²SCAN relaxation, 3 runs (4 atoms, 5 steps): from 11 s (500 k-points, spin-polarised) to 13 s (2,704 k-points) on 16 vCPUs (AMD EPYC), summing to 37 s.", "r²SCAN single point with band energies (4 atoms, 500 k-points, bands at 266 k-points): 14 s on 4 vCPUs (AMD EPYC).", "Together these used 14 vCPU-minutes."]}}